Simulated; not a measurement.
{"formula": "AsCl5", "space_group": "Pmmn", "property": "orbital make-up of the electronic states", "method": {"name": "r²SCAN+rVV10, with Löwdin's projections of the states", "program": "our DFT code", "known_error": "In our tests on 61 crystals, our DFT code and VASP agreed within 0.05 eV on a centre and 1 point on a share nine times in ten, but another choice of orbitals often changes a share by 10 to 60% of itself, and typically moves a centre by 0.1 eV, or by 0.3 for an early metal's d and 0.7 for a metal's p."}, "notes": ["Our DFT code projects the states on free atoms' orbitals, made orthogonal by Löwdin's method, and our own script averages over energy, so counts and shares are approximate.", "A shell's centre is the mean energy of the middle 80% of its filled states, over all its element's atoms, and its marks are the means around their 10% and 90% points. Its count includes its share of the bonds, so a formally empty shell has one too.", "Energies are from the valence-band top, and states are counted down to −17 eV. A shell may have gaps between its marks, so its centre is a mean and needn't be a level. Weight in a distant band can pull a mark far out, and the centre too.", "The shares of the highest filled and the lowest empty state are means over any states that are degenerate with them. Those within 0.3 eV can differ, since a flatter band nearby can outweigh that state.", "The rest of the states lies in shells that aren't named, such as most elements' outer s, or in no orbital, as between the atoms.", "The remaining notes are on the crystal's structure and ground state.", "A real form can lie above another if it is made at high pressure or temperature. DFT can also misrank two forms, as r²SCAN puts rutile above anatase, and hcp Co above bcc."], "caution": "The crystal's structure or ground state is in some doubt; see the notes after the results.", "values": {"filled_shells": {"As 4s": {"electrons_per_atom": 1.3, "centre_eV": -12.81, "lower_mark_eV": -16.8, "upper_mark_eV": -9.3}, "As 4p": {"electrons_per_atom": 2.4, "centre_eV": null, "lower_mark_eV": null, "upper_mark_eV": -4.3}, "Cl 3p": {"electrons_per_atom": 5.3, "centre_eV": -1.79, "lower_mark_eV": -5.0, "upper_mark_eV": -0.3}}, "shares_within_0.3_eV_of_the_valence_band_top_percent": {"Cl 3p": 100}, "shares_within_0.3_eV_of_the_conduction_band_bottom_percent": {"Cl 3p": 65, "As 4s": 31, "As 4p": 1, "the rest": 4}, "shares_of_the_highest_filled_state_percent": {"Cl 3p": 100}, "shares_of_the_lowest_empty_state_percent": {"Cl 3p": 65, "As 4s": 31, "the rest": 4}}, "structure": {"origin_choice": 2, "cell": {"a": 7.006, "b": 7.59, "c": 6.176}, "sites": [["As", "2a", 0.25, 0.25, 0.167], ["Cl", "2a", 0.25, 0.25, 0.8197], ["Cl", "4e", 0.25, 0.5452, 0.1657], ["Cl", "4f", 0.5122, 0.25, 0.3486]], "relaxed_in": "r²SCAN+rVV10", "starting_structure": "a measured one from the Crystallography Open Database"}, "ground_state": {"method": "r²SCAN+rVV10", "program": "our DFT code", "energy_above_hull_meV_per_atom": 20, "magnetic_order": "none"}, "notes_on_the_results": {"notes": ["Part of As 4p lies far down, among the s bands, which pull its lower mark down to −14.9 eV, and can pull its centre too, which comes out at −7.73 eV, so neither is given as a value.", "The remaining notes are on the crystal's structure and ground state.", "Another structure of this formula, one built by analogy with a form of PCl₅, in space group P4/n, made of separate AsCl₄ and AsCl₆ groups, lies 6 meV per atom below the crystal.", "In our tests on crystals of molecules, so narrow a gap in r²SCAN+rVV10 was typically 25 to 40% narrower than HSE06's, which may itself be too narrow."]}, "run_times": {"this_property": ["Our DFT code, r²SCAN+rVV10 single point with density of states (12 atoms, 4×4×4 k-mesh, 576-point k-mesh for the density of states): 22 s on 16 vCPUs (AMD EPYC)."]}}